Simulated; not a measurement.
{"formula": "CaNb2S4", "space_group": "Pbcm", "property": "relaxed structure and formation energy", "method": {"name": "r²SCAN", "program": "dft", "known_error": "On compounds other than oxides and halides in our tests, it missed measured formation enthalpies by 0.06 eV per atom and volumes by 1.6% on average. Its competing phases and elements may have used any of our builds. Put on one zero, their energies agreed within 0.13 meV per atom in nine of ten, but about one magnetic run in fifty ended in another state."}, "notes": ["A learned potential took the relaxation's first steps, and DFT finished it. No distortion of lower symmetry was looked for, except any that an order of spins or orbitals brings, so the crystal may be unstable against one.", "The hull is built from a list of measured and predicted phases of these elements, in the same method. Most of those were relaxed by a learned potential and then loosely by DFT, which in a few left the potential's cell as it was.", "In our tests the cohesive energies of 22 transition metals missed by 0.4 eV per atom on average, and a compound carries its elements' errors in proportion.", "A label such as Nb1 counts that element's sites, in the structure's order.", "The formation energy is relative to fcc Ca, bcc Nb and orthorhombic S₈.", "Our list of phases has no other structure of this formula, so none was compared."], "values": {"formation_energy_eV_per_atom": -1.677, "energy_above_hull_meV_per_atom": 0, "cohesive_energy_eV_per_atom": 5.5, "band_gap_eV": 0.76, "gap_is_direct": false, "least_direct_gap_eV": 1.13, "density_g_per_cm3": 4.19, "volume_Å3_per_atom": 20.03, "magnetic_order": "none", "dimensions_of_bonding": 3, "is_polar": false, "nearest_neighbours_Å": {"Nb–S": 2.46, "Ca–S": 2.72}, "neighbours": {"Ca": "6 S at 2.72 to 2.84 Å [CaS₆ trigonal prism]", "Nb1": "6 S (2 at 2.49, 2 at 2.50 and 2 at 2.52 Å) and 6 Nb (2 at 3.35, 2 at 3.38 and 2 at 3.41 Å) [NbS₆ trigonal prism]", "Nb2": "6 S (1 at 2.46, 3 at 2.50 and 2 at 2.51 Å) and 6 Nb (2 at 3.35, 2 at 3.38 and 2 at 3.41 Å) [NbS₆ trigonal prism]", "S1": "3 Nb (1 at 2.46 and 2 at 2.50 Å) and 1 Ca at 2.72 Å", "S2": "3 Nb (2 at 2.49 and 1 at 2.50 Å) and 1 Ca at 2.75 Å", "S3": "3 Nb (1 at 2.50, 1 at 2.51 and 1 at 2.52 Å) and 2 Ca at 2.79 and 2.84 Å"}, "shortest_distances_of_other_pairs_Å": {"Ca–Nb": 3.59, "Ca–Ca": 4.0}, "lowest_mixture_of_other_formulas": [{"formula": "Nb2S3", "space_group": "P6_322", "share_of_atoms": 0.714, "formation_energy_eV_per_atom": -1.341, "structure_is_from": "our own calculations"}, {"formula": "CaS", "space_group": "Fm-3m", "share_of_atoms": 0.286, "formation_energy_eV_per_atom": -2.461, "structure_is_from": "the Materials Project"}], "energy_above_that_mixture_meV_per_atom": -16}, "structure": {"cell": {"a": 5.851, "b": 14.197, "c": 6.751}, "sites": [["Ca", "4d", 0.1826, 0.0025, 0.25], ["Nb", "4c", 0.3366, 0.25, 0], ["Nb", "4d", 0.1689, 0.7499, 0.25], ["S", "4d", 0.4949, 0.6401, 0.25], ["S", "4d", 0.5025, 0.8601, 0.25], ["S", "8e", 0.0002, 0.1397, 0.5006]], "relaxed_in": "r²SCAN", "before_relaxation": {"source": "a guess, made by putting other elements into another crystal's structure, and relaxing or resizing it with learned potentials", "space_group": "Pbcm", "cell": {"a": 5.874, "b": 14.245, "c": 6.779}, "sites": [["Ca", "4d", 0.1848, 0.0022, 0.25], ["Nb", "4c", 0.3404, 0.25, 0], ["Nb", "4d", 0.164, 0.7493, 0.25], ["S", "4d", 0.4906, 0.6407, 0.25], ["S", "4d", 0.4984, 0.8585, 0.25], ["S", "8e", 0.0041, 0.14, 0.5019]]}}, "notes_on_the_results": {"notes": ["Through its 6 S, Ca shares a face with 1 Nb, edges with 2 Ca and 3 Nb, and corners with 9 Nb. Through its 6 S, Nb1 shares edges with 2 Ca and 6 Nb, and corners with 4 Ca. Through its 6 S, Nb2 shares a face with 1 Ca, edges with 1 Ca and 6 Nb, and corners with 5 Ca.", "The relaxed crystal is itself among the listed phases, one built by analogy with a form of CaNb₂O₄.", "No moments survive from a start with parallel spins.", "The band gap is indirect, from Γ to a point near k = (0, 0, 0.43). The least direct gap lies at a point near k = (0, 0, 0.15). Here k is in the reciprocal axes of the conventional cell.", "At its size, the gap in r²SCAN is typically 20 to 40% too narrow, by our tests, and can be under half the real one."]}, "run_times": {"relaxation_and_ground_state": ["The learned potential PET-MAD, first guess at the structure, which DFT may not use (28 atoms): 15 s on 4 vCPUs (AMD EPYC).", "r²SCAN single point (28 atoms, 18 k-points, spin-polarised): 28 s on 4 vCPUs (AMD EPYC).", "r²SCAN single point, 2 runs (28 atoms): 14 s (80 k-points) and 19 s (96 k-points) on 16 vCPUs (AMD EPYC).", "r²SCAN relaxation (28 atoms, 40 k-points, 5 steps): 17 s on 16 vCPUs (AMD EPYC).", "r²SCAN single point with band energies, 3 runs (28 atoms, 48 k-points): from 11 s (bands at 7 k-points) to 33 s (bands at 78 k-points) on 16 vCPUs (AMD EPYC), summing to 59 s.", "Together these used 32 vCPU-minutes."]}}